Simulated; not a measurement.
{"fragment": "cyclo[C(CH2CH3)(SiCl)CHCHCHCH]", "formula": "SiC7H9Cl", "face": "δ-Ni₂Si(100)", "about": "Part of a network of reactions for the thermal atomic layer deposition of Ni2Si on itself. The slab was cut from the crystal at rev-vdW-DF2's lattice (a = 5.016, b = 3.715, c = 7.040 Å), and is 6.9 Å thick, with its lowest 44% of atoms held and Ni outermost. In rev-vdW-DF2 it had the lowest surface energy, by only 1 to 3%, of 57 endings of 9 low-index faces that aren't polar, each in its smallest cell, at chemical potentials midway between those of the film's equilibria with its two neighbouring solids. In rev-vdW-DF2's tests of this slab with Cl, CO and an adatom, a finer k-mesh than the energies' moved an energy of adsorption by up to 0.007 eV (0.5%), a wider cell (where the site was the same) by 0.009 eV (0.7%), and more held layers by 0.07 eV (5.0%), where the percentages are of those energies' mean size. The film is taken to be this form of the crystal, though it may grow in another, or be amorphous.", "method": "Plane-wave PAW DFT. rev-vdW-DF2 made the structures and vibrations, from starts that learned potentials proposed, and r²SCAN+rVV10, optB88-vdW and RPBE are single points on those structures. optB88-vdW is close kin to rev-vdW-DF2, so their agreement shows little, and RPBE has no dispersion, so it binds large fragments too weakly. A star marks what is adsorbed. Each fragment is alone in its cell on a clean face, where a film that grows is crowded and rough. Energies are electronic, with no zero-point energy unless they say so. The slab is Ni48Si24, with its lowest 32 atoms held, in a cell of 1.05 nm² by 25 Å, with a dipole correction. Its k-mesh is 2×2 shifted for structures and 3×3 for energies, which are extrapolated from a Gaussian smearing of 0.2 eV. Each energy had a search for lower electronic states. rev-vdW-DF2's also tested for a magnet, and the other methods have spin only where it found one. Free molecules and solids were relaxed in rev-vdW-DF2 too, in cells and meshes of their own, and each method has one cutoff for them and the slab. Atoms count as bonded within 1.22 times the sum of their covalent radii plus 0.1 Å, and hollows of different stacking aren't told apart. Wavenumbers are with the slab held still, so by the reduced mass the stretch of a bond to one of its atoms is too low, by up to about half where that atom is much the lighter.", "search": "The learned potential PET-MAD relaxed 112 starts, which were made by docking it at random sites. It then tried 96 changes to the lowest. Another learned potential relaxed 144 more starts. DFT relaxed 5 of the proposed structures.", "known_errors": ["Against 9 binding energies of H, O and small molecules on Ru, Rh and Ir, derived from measurements, the mean absolute error was 0.33 eV (29% of the mean size) in rev-vdW-DF2, 0.49 (43%) in r²SCAN+rVV10, 0.33 (29%) in optB88-vdW and 0.29 (25%) in RPBE. In rev-vdW-DF2, all of them were too strong. RPBE's error is mostly that of NH₃ and two alkanes, which it binds too weakly or not at all. In rev-vdW-DF2, 7 differences between them of over 0.2 eV (0.61 on average) were 25% off, and 100% had the right sign. So rev-vdW-DF2 missed our pass mark (0.2 eV and 25%, with differences under 50% off and 85% right in sign). Trends between faces are barely tested. No measured case had a halogen, a precursor or a large ligand, or was on Mo or a compound.", "A random 75 early fragments were searched again, about three times as hard and from another seed. In rev-vdW-DF2 that found a state over 0.1 eV lower (3% of a mean formation energy) in 6 of them, by at most 0.8 eV. The larger ones among them had had about 50 to 65 starts on PET-MAD, where later ones have 112."], "first_starts_that_became_something_else_on_PET-MAD": {"[CH3][CH2][C]12[CH][CH][CH][CH]1[Si]2[Cl]*": 21, "cyclo[C(CH2CH3)(Si)CHCHCHCH]* + Cl*": 20, "cyclo[C(CH2CH3)CH(SiCl)CHCHCH]*": 5, "[CH3][CH2][C]1[CH][CH][CH]2[CH]1[Si]2[Cl]*": 4, "others": 7}, "formation_energy_eV": {"reaction": "7 CH4(g) + SiH4(g) + HCl(g) → cyclo[C(CH2CH3)(SiCl)CHCHCHCH]* + 12 H2(g)", "rev-vdW-DF2": 3.87, "r²SCAN+rVV10": 4.57, "optB88-vdW": 3.98, "RPBE": 6.68, "range": "2.81 eV, 59% of their mean size (0.70 eV without RPBE)", "signs": "agree"}, "in_rev-vdW-DF2": {"bonded": "Si to 2 Ni and 1 Si; C to 1 Ni (×4)", "bonds_to_the_slab_Å": {"Si9–Ni(s)": [2.31, 2.31], "Si9–Si(s)": [2.65], "C11–Ni(s)": [2.07], "C13–Ni(s)": [2.14], "C15–Ni(s)": [2.14], "C17–Ni(s)": [2.07]}, "own_bonds_Å": {"C1–C5": 1.53, "C5–C8": 1.55, "C8–Si9": 1.95, "Si9–Cl10": 2.15, "C8–C11": 1.52, "C11–C13": 1.41, "C13–C15": 1.48, "C8–C17": 1.52, "C15–C17": 1.41}, "bader_charge_e": 0.03, "bader_charges_e": {"C1": 0.03, "C5": 0.06, "C8": -0.54, "Si9": 1.49, "Cl10": -0.74, "C11": -0.12, "C13": -0.1, "C15": -0.1, "C17": -0.12}, "work_function_eV": {"clean": 4.95, "with_it": 4.39}, "d_band_centre_of_the_bonded_atoms_when_clean_eV": -1.48, "largest_move_of_a_slab_atom_Å": 0.49, "wavenumbers_cm-1": "58 64 70 126 130 136 149 197 200 226 248 295 318 364 413 418 440 579 582 740 755 760 772 774 857 890 891 916 958 969 1022 1035 1046 1084 1138 1224 1273 1291 1307 1342 1361 1397 1426 1446 1453 2940 2950 2977 3013 3016 3068 3071 3089 3099", "poses_and_their_eV_above_it_on_the_structures_mesh": [["Si to 2 Ni and 1 Si; C to 1 Ni (×4)", 0.0], ["Si to 2 Ni and 1 Si; C to 1 Ni (×4)", 0.02], ["Si to 3 Ni and 2 Si; Cl to 1 Ni; C to 1 Ni (×4)", 0.14], ["Si to 2 Ni and 1 Si; Cl to 1 Ni; C to 1 Ni (×4)", 0.2], ["Si to 2 Ni and 1 Si; Cl to 1 Ni; C to 1 Ni (×4)", 0.25]], "structure_Å": "C1 0.00 0.00 4.84; H2 0.21 -1.08 4.74; H3 0.29 0.30 5.86; H4 -1.09 0.14 4.74; C5 0.78 0.83 3.81; H6 0.58 1.90 3.97; H7 1.86 0.69 3.96; C8 0.45 0.49 2.33; Si9 1.44 1.53 1.02; Cl10 2.66 2.82 2.23; C11 -1.04 0.64 2.06; H12 -1.58 1.50 2.47; C13 -1.62 -0.62 1.84; H14 -2.65 -0.88 2.07; C15 -0.54 -1.64 1.84; H16 -0.75 -2.69 2.07; C17 0.69 -0.99 2.06; H18 1.57 -1.49 2.47; Si(s) 0.36 0.39 -1.12; Ni(s) 0.01 2.56 -0.48; Ni(s) 2.54 0.15 -0.48; Ni(s) -1.68 0.62 0.10; Ni(s) 0.69 -1.63 0.09"}, "run_times": ["a search for a fragment's poses with the learned potential PET-MAD (90 atoms): 1,224 s on 16 vCPUs (Intel Xeon).", "relaxations with a learned potential, and not DFT (90 atoms): 28 s on one shared H100.", "rev-vdW-DF2 relaxation of a slab, 6 runs (72 to 90 atoms): 23 to 222 s each on 16 vCPUs (AMD EPYC, Intel Xeon).", "rev-vdW-DF2 single point on a slab, with a search for lower electronic states, 3 runs (72 to 90 atoms): 17 to 238 s each on 16 vCPUs (AMD EPYC).", "r²SCAN+rVV10 single point on a slab, with a search for lower electronic states, 2 runs (72 to 90 atoms): 100 to 580 s each on 16 vCPUs (AMD EPYC, Intel Xeon).", "optB88-vdW single point on a slab, with a search for lower electronic states, 2 runs (72 to 90 atoms): 37 to 45 s each on 16 vCPUs (AMD EPYC).", "RPBE single point on a slab, with a search for lower electronic states, 2 runs (72 to 90 atoms): 30 to 58 s each on 16 vCPUs (AMD EPYC).", "rev-vdW-DF2 force constants of an adsorbate by finite differences in the DFT code, 3 runs (90 atoms): 542 to 789 s each on 16 vCPUs (AMD EPYC, Intel Xeon)."]}